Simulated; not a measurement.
{"formula": "Li3Rh2US6", "space_group": "C2/m", "property": "effective masses", "method": {"name": "r²SCAN without spin–orbit coupling or phonons, as the bare bands' conductivity masses, averaged over each edge's carriers at 300 K", "program": "The DFT code and BoltzTraP2 26.3.1", "known_error": "Our tests don't cover masses that fail their checks, or that are from a gap under 0.1 eV."}, "notes": ["Carrier masses, by BoltzTraP2 on the DFT code's bands in r²SCAN without spin–orbit coupling, whose gap is 0.06 eV. They are averaged over the carriers in all of a band edge's valleys at 300 K, with one relaxation time. The figures in these notes are only a guide, and aren't given as values.", "In reality an actinide's 5f bands are much changed by spin–orbit coupling and by correlation, which are left out, so the figures for any edge that is made of them are only a rough guide.", "The remaining notes are on the crystal's structure and ground state.", "A partly filled 5f shell has several states in r²SCAN, and a calculation can end in one that is up to 0.1 eV per atom above the lowest, with another gap and another ranking of the magnetic orders.", "The ground state's moments on uranium are the spins alone, without the orbital moments that spin–orbit coupling brings. The real moments on uranium, and their order, may be quite different, or they may vanish.", "r²SCAN puts the filled 5f levels of uranium too high and the empty ones too low, so the real gap may be much wider than r²SCAN's.", "r²SCAN can choose the wrong magnetic order, or give one to a crystal that really has none."], "caution": "Some of these results are doubtful; see the notes after them.", "values": {"electron_mass_mₑ": null, "hole_mass_mₑ": null}, "structure": {"cell": {"a": 6.181, "b": 10.688, "c": 6.524, "beta": 108.25}, "sites": [["Li", "2a", 0, 0, 0], ["Li", "4g", 0, 0.334, 0], ["Rh", "4h", 0, 0.1671, 0.5], ["U", "2d", 0, 0.5, 0.5], ["S", "4i", 0.2112, 0, 0.7344], ["S", "8j", 0.2392, 0.1838, 0.2676]], "relaxed_in": "r²SCAN", "starting_structure": "a calculated one from the Alexandria database"}, "ground_state": {"method": "r²SCAN", "program": "dft", "energy_above_hull_meV_per_atom": 33, "magnetic_order": "antiferromagnetic"}, "notes_on_the_results": {"notes": ["Electrons: 0.71 mₑ along b, 0.95 at 5° from [101] and 2.27 at 2° from [10−1], with a harmonic mean of 1.03. Their density-of-states mass, with all bands and valleys, is 1.72 mₑ. At the edge's own wavevector, the next band of its spin lies 0.29 eV higher. Among the states within 0.1 eV of the edge, that vertical distance falls to zero.", "Holes: 0.59 mₑ at 3° from a, 0.76 along b and 4.49 at 3° from the normal to the ab plane, with a harmonic mean of 0.93. Their density-of-states mass, with all bands and valleys, is 1.17 mₑ. At the edge's own wavevector, the next band of its spin lies 0.50 eV lower. Among the states within 0.1 eV of the edge, that vertical distance falls to about 0.41 eV.", "The magnetic cell is twice as large as the crystal's primitive cell. That folds the bands, so the next band can be the same one, brought from another wavevector.", "With a gap under 0.1 eV the masses are unsure, since a slight error in the levels could close it, or change a light mass greatly."]}, "run_times": {"this_property": ["r²SCAN single point with band energies, 6 runs (24 atoms, 224 k-points, spin-polarised): from 25 s (bands at 50 k-points) to 2.3 min (bands at 260 k-points) on 16 vCPUs, summing to 7.4 min.", "BoltzTraP2, band interpolation and Boltzmann transport (24 atoms, 16 bands, 597 irreducible k-points): 27 s on 4 vCPUs (AMD EPYC).", "Together these used 2.0 vCPU-hours."]}}